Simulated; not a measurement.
{"formula": "Y3TaO7", "space_group": "P1", "property": "effective masses", "method": {"name": "r²SCAN without spin–orbit coupling or phonons, as the bare bands' conductivity masses, averaged over each edge's carriers at 300 K", "program": "The DFT code and BoltzTraP2 26.3.1"}, "notes": ["A carrier's mass is the harmonic mean over directions.", "The distance to the next band is the least at one k-point, among the states within 0.1 eV of the edge.", "Spin–orbit coupling on its heavy atoms can change the masses markedly.", "Values are capped at 50 mₑ. A heavier mass is only rough, and the interpolation's noise can make it far too light.", "Coordinates of k are in the reciprocal axes of the conventional cell.", "The remaining notes are on the crystal's structure and ground state.", "In a wide-gap oxide of Ti, V, Nb, Ta, Mo or W, the gap in r²SCAN is typically 0 to 15% below the measured edge of absorption, by our tests."], "caution": "Some of these results are doubtful; see the notes after them.", "structure": {"cell": {"a": 5.601, "b": 7.506, "c": 8.004, "alpha": 62.66, "beta": 89.79, "gamma": 89.76}, "sites": [["Y", "1a", 0, 0, 0], ["Y", "1a", 0.0055, 0.5077, 0.9671], ["Y", "1a", 0.049, 0.6314, 0.434], ["Y", "1a", 0.4901, 0.0778, 0.1946], ["Y", "1a", 0.544, 0.5778, 0.2011], ["Y", "1a", 0.9754, 0.1373, 0.4268], ["Ta", "1a", 0.481, 0.2388, 0.6525], ["Ta", "1a", 0.5097, 0.7384, 0.6685], ["O", "1a", 0.1454, 0.2127, 0.0988], ["O", "1a", 0.1799, 0.102, 0.7272], ["O", "1a", 0.2708, 0.3647, 0.3905], ["O", "1a", 0.2716, 0.8936, 0.4853], ["O", "1a", 0.3013, 0.8144, 0.1895], ["O", "1a", 0.3671, 0.5034, 0.6472], ["O", "1a", 0.3845, 0.6544, 0.9059], ["O", "1a", 0.6253, 0.1495, 0.8928], ["O", "1a", 0.6371, 0.0105, 0.6185], ["O", "1a", 0.7238, 0.3224, 0.1764], ["O", "1a", 0.7478, 0.3969, 0.4841], ["O", "1a", 0.8082, 0.8949, 0.3174], ["O", "1a", 0.8257, 0.6308, 0.6962], ["O", "1a", 0.8944, 0.6956, 0.0894]], "relaxed_in": "r²SCAN", "starting_structure": "a calculated one from the Alexandria database"}, "values": {"electron_mass_mₑ": 6.8, "electron_masses_by_direction_mₑ": {"at 5° from b": 2.9, "at 27° from the normal to the bc plane": 18, "at 23° from [101]": 25}, "electron_density_of_states_mass_mₑ": 9.1, "effective_density_of_conduction_states_at_300_K_per_cm3": 6.8e+20, "conduction_bottom_at": "near k = (0.48, −0.19, 0.24)", "distance_to_the_next_conduction_band_eV": 0.15, "hole_mass_mₑ": 4.1, "hole_masses_by_direction_mₑ": {"at 16° from b": 1.8, "at 16° from the normal to the bc plane": 6.1, "at 3° from the normal to the ab plane": "over 50"}, "hole_density_of_states_mass_mₑ": 6.4, "effective_density_of_valence_states_at_300_K_per_cm3": 4.1e+20, "valence_top_at": "zone-boundary point k = (0, 0, 0.5)", "distance_to_the_next_valence_band_eV": 0.02}, "ground_state": {"method": "r²SCAN", "program": "dft", "energy_above_hull_meV_per_atom": 112, "magnetic_order": "none"}, "notes_on_the_results": {"notes": ["Holes, whose edge lies at the zone-boundary point k = (0, 0, 0.5): 1.82 mₑ at 16° from b, 6.07 at 16° from the normal to the bc plane and 63 at 3° from the normal to the ab plane, with a harmonic mean of 4.11. Their density-of-states mass, with all bands and valleys, is 6.40 mₑ. At the edge's own wavevector, the next band lies 0.08 eV lower. Among the states within 0.1 eV of the edge, that vertical distance falls to about 0.02 eV.", "The remaining notes are on the crystal's structure and ground state.", "The crystal lies 112 meV per atom above another structure of this formula, a measured one (COD 1525169) in space group C222_1."], "on_the_method": {"known_error": "We have no test on bands as narrow as its electrons' and holes', whose masses depend strongly on the functional, and whose real carriers often hop as small polarons."}}, "run_times": {"this_property": ["r²SCAN single point with band energies, 5 runs (22 atoms, 36 k-points): from 20 s (bands at 91 k-points) to 42 s (bands at 300 k-points) on 16 vCPUs (AMD EPYC), summing to 2.8 min.", "r²SCAN single point with band energies (22 atoms, 36 k-points, bands at 1 k-point): 21 s on 4 vCPUs (AMD EPYC).", "BoltzTraP2, band interpolation and Boltzmann transport (22 atoms, 6 bands, 620 irreducible k-points): 8 s on 4 vCPUs (AMD EPYC).", "Together these used 46 vCPU-minutes."]}}